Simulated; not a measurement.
{"formula": "Cr5Rh6Pt", "space_group": "Immm", "property": "magnetic moments under pressure", "method": {"name": "r²SCAN, from cells of slightly less and more volume with the shape and atoms relaxed, at 0 K", "program": "dft", "known_error": "In our tests of r²SCAN on three strongly magnetic metals, the net moment's fall with pressure was within 12% of the measured one in two of them, but three times too small in YFe₂, and in 29 crystals whose d ln m/d ln V was 1 or more, another meta-GGA found no magnetic order in half, and typically differed by a factor of two in the rest."}, "notes": ["r²SCAN can give V, Cr or Mn moments that are too large, or that the real metal lacks, and may then make it far too soft. In one test, on ten metals in which a third or more of the atoms were of those elements and had at least 1 μB, three bulk moduli were 24 to 43% below the measured ones, and the rest within 18%.", "The values leave out spin–orbit coupling.", "The remaining notes are on the crystal's structure and ground state.", "r²SCAN puts the magnetic metals Cr, Fe and Co too low in energy beside many of their compounds, so one that has been made can seem unstable, most of all where that element is among its competing phases.", "r²SCAN can give a metal moments that are too large, or that the real one lacks, and can choose the wrong order.", "r²SCAN's large moments on Cr made several metals' volumes over 5% too large in our tests."], "values": {"log_moment_slope_with_log_volume": 1.19, "hydrostatic_bulk_modulus_GPa": 200}, "structure": {"cell": {"a": 3.825, "b": 7.479, "c": 11.5}, "sites": [["Cr", "2a", 0, 0, 0], ["Cr", "4i", 0, 0, 0.3351], ["Cr", "4j", 0.5, 0, 0.1656], ["Rh", "4h", 0, 0.2566, 0.5], ["Rh", "8l", 0, 0.2475, 0.167], ["Pt", "2d", 0.5, 0, 0.5]], "relaxed_in": "r²SCAN", "starting_structure": "a calculated one from the Alexandria database"}, "ground_state": {"method": "r²SCAN", "program": "dft", "energy_above_hull_meV_per_atom": 28, "magnetic_order": "antiferromagnetic"}, "notes_on_the_results": {"notes": ["With 2% less and more volume (steps of 0.02 in ln V), and the shape and atoms relaxed, in the same magnetic order, the pressure changes by +4.19 and −3.80 GPa, which is a bulk modulus of 200 GPa. Each 1% of volume changes a by 0.36%, b by 0.30% and c by 0.34%.", "The integral of the spin density's size, which is 1.42 μB per atom, changes by −2.44% when squeezed and by +2.31% when stretched, so d ln m/d ln V is 1.19."]}, "run_times": {"this_property": ["r²SCAN relaxation in a fixed cell, 6 runs (24 atoms, 270 k-points, spin-polarised): from 27 s (2 steps) to 38 s (3 steps) on 16 vCPUs (AMD EPYC), summing to 3.4 min."]}}